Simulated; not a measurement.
{"formula": "BiSbS3", "space_group": "Pnma", "property": "band gap", "method": {"name": "HSE06, without phonons or spin–orbit coupling, but for the values that name the coupling", "program": "dft", "known_error": "In our tests on 56 compounds of Tl, Pb or Bi, HSE06 without spin–orbit coupling missed the measured gap by 0.5 eV on average, and was usually too wide."}, "notes": ["HSE06's band edges were sought on its k-mesh, at points where the ground state's bands lie at or near their edges, and where its own levels pointed to a narrower gap. So a place that symmetry doesn't fix is usually taken from those bands, and is only rough.", "The change that spin–orbit coupling makes to the gap is from HSE06 made self-consistent with it.", "In our tests on 16 gaps under 4 eV, HSE06 with the coupling was 0.2 eV narrower than measured on average, and it can be 1 eV narrower in an ionic crystal.", "Coordinates of k are in the reciprocal axes of the conventional cell."], "values": {"band_gap_eV": 1.71, "gap_type": "indirect", "valence_top_at": "near k = (0.34, 0, 0)", "conduction_bottom_at": "Γ", "least_direct_gap_eV": 1.79, "least_direct_gap_at": "Γ", "band_gap_with_spin_orbit_eV": 1.37, "least_direct_gap_with_spin_orbit_eV": 1.41}, "structure": {"cell": {"a": 11.317, "b": 3.932, "c": 11.14}, "sites": [["Bi", "4c", 0.0083, 0.25, 0.1695], ["Sb", "4c", 0.3481, 0.25, 0.9595], ["S", "4c", 0.0501, 0.25, 0.624], ["S", "4c", 0.2069, 0.25, 0.3097], ["S", "4c", 0.3775, 0.25, 0.56]], "relaxed_in": "r²SCAN+rVV10", "starting_structure": "a calculated one from the Materials Project"}, "ground_state": {"method": "r²SCAN+rVV10", "program": "dft", "energy_above_hull_meV_per_atom": 2, "band_gap_eV": 1.34, "band_gap_with_spin_orbit_eV": 1.04, "magnetic_order": "none"}, "notes_on_the_results": {"notes": ["At their nearest, the two edges' k-points lie 0.19 Å⁻¹ apart."]}, "run_times": {"this_property": ["HSE06 single point with band energies (20 atoms, 32 k-points, bands at 3 k-points): 53 s on 32 vCPUs (Intel Xeon).", "HSE06 single point with band energies (20 atoms, 12 k-points, bands at 2 k-points): 42 s on 16 vCPUs (Intel Xeon).", "HSE06+SOC single point with band energies (20 atoms, 12 k-points, bands at 2 k-points): 3.9 min on 32 vCPUs (Intel Xeon).", "Together these used 2.7 vCPU-hours."]}}